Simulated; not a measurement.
{"formula": "C5H14Cl2N2O3Pt", "space_group": "P-1", "property": "spin–orbit splittings at the band edges", "method": {"name": "r²SCAN with spin–orbit coupling", "program": "dft", "known_error": "In our tests on 11 semiconductors with no atom heavier than tellurium, r²SCAN's split-off energies were typically 5% under the measured ones (in Carrier and Wei, arXiv:cond-mat/0403409), while its gaps are usually too narrow, and its spin splittings have had only one test against measurement (Sakano et al., arXiv:1205.3005)."}, "notes": ["The bands, and so the gap, were made self-consistent with spin–orbit coupling, with no atom moved.", "The crystal has an inversion, which with time reversal keeps every level twofold, so no band's spins are split.", "Coordinates of k are in the reciprocal axes of the conventional cell.", "The remaining notes are on the crystal's structure and ground state.", "In a crystal of molecules, the gap in r²SCAN+rVV10 was typically 35 to 45% narrower than by G₀W₀ in our tests.", "With spin–orbit coupling a gap in r²SCAN+rVV10 is usually too narrow, so it needn't be nearer the real one than the gap without."], "values": {"r²SCAN_gap_without_the_coupling_eV": 2.81, "r²SCAN_gap_with_the_coupling_eV": 2.56, "valence_top_at": "zone-boundary point k = (0.5, 0, 0)", "conduction_bottom_at": "near k = (0.49, 0.08, −0.51)", "valence_spin_splitting_meV": 0, "valence_spin_splitting_coefficient_α_eV_Å": 0, "conduction_spin_splitting_meV": 0, "conduction_spin_splitting_coefficient_α_eV_Å": 0}, "structure": {"cell": {"a": 7.349, "b": 8.483, "c": 9.207, "alpha": 102.97, "beta": 101.68, "gamma": 99.53}, "sites": [["N", "2i", 0.156, 0.1573, 0.204], ["N", "2i", 0.1678, 0.8424, 0.961], ["H", "2i", 0.0788, 0.3464, 0.4542], ["H", "2i", 0.1144, 0.1082, 0.2884], ["H", "2i", 0.1273, 0.5396, 0.4079], ["H", "2i", 0.1434, 0.4631, 0.7671], ["H", "2i", 0.1621, 0.5345, 0.1271], ["H", "2i", 0.1994, 0.3473, 0.0158], ["H", "2i", 0.276, 0.6212, 0.7091], ["H", "2i", 0.3104, 0.4318, 0.4409], ["H", "2i", 0.3475, 0.6065, 0.8992], ["H", "2i", 0.3682, 0.463, 0.1914], ["H", "2i", 0.3772, 0.9852, 0.1108], ["H", "2i", 0.4078, 0.1834, 0.3425], ["H", "2i", 0.3875, 0.8008, 0.4567], ["H", "2i", 0.4123, 0.166, 0.5722], ["Pt", "1a", 0, 0, 0], ["Pt", "1b", 0, 0, 0.5], ["C", "2i", 0.1086, 0.3273, 0.2219], ["C", "2i", 0.1029, 0.707, 0.8524], ["C", "2i", 0.1584, 0.4166, 0.3923], ["C", "2i", 0.2174, 0.4236, 0.1325], ["C", "2i", 0.2238, 0.5915, 0.8054], ["O", "2i", 0.3543, 0.1672, 0.227], ["O", "2i", 0.3561, 0.877, 0.034], ["O", "2i", 0.4876, 0.2258, 0.5171], ["Cl", "2i", 0.1133, 0.8248, 0.3275], ["Cl", "2i", 0.2638, 1.0185, 0.6933]], "relaxed_in": "r²SCAN+rVV10", "starting_structure": "a measured one from the Crystallography Open Database"}, "ground_state": {"method": "r²SCAN+rVV10", "program": "dft", "energy_above_hull_meV_per_atom": 286, "magnetic_order": "none"}, "notes_on_the_results": {"notes": ["Without the coupling, the valence edge at the zone-boundary point k = (0.5, 0, 0) has three levels within 101 meV. With it, the second pair of levels there lies 276 meV lower than the first, and the third 486 meV lower. The closest fit to one threefold level has a split-off energy of 374 meV, with the reverse of the coupling's sign in p orbitals. That doesn't count as a value, since the fit misses one of the levels by 76 meV.", "Without the coupling, the conduction edge isn't a threefold level that lies clear of the other bands, so it gets no split-off energy."]}, "run_times": {"this_property": ["r²SCAN single point, 2 runs (54 atoms): 7 s (18 k-points) and 47 s (80 k-points) on 16 vCPUs (Intel Xeon).", "r²SCAN single point with band energies, 2 runs (54 atoms, 18 k-points): 33 s (bands at 86 k-points) and 35 s (bands at 66 k-points) on 16 vCPUs (Intel Xeon).", "r²SCAN+SOC single point with band energies (54 atoms, 18 k-points, with a search for the band edges over many further k-points): 25 s on 16 vCPUs (Intel Xeon).", "Together these used 39 vCPU-minutes."]}}